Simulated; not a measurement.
{"formula": "CrF3", "space_group": "R-3c", "property": "lattice thermal conductivity", "of": {"temperature_K": 300}, "method": {"name": "the phonons' Boltzmann equation with three-phonon, four-phonon and isotope scattering but none by spins, and wave-like tunnelling between branches, on forces from r²SCAN+U", "program": "The DFT code, phono3py 4.13 and FourPhonon 1.3, with our own scripts for the force constants", "known_error": "In our test of r²SCAN near 300 K on 44 crystals that are bonded in three dimensions, it lay typically 13% above single crystals' measured values and 50% above polycrystals', and one in ten was off by a factor of 2. None of those was a metal or a magnet, or held hydrogen."}, "notes": ["The conductivity is a mean over directions, for the perfect lattice as it is at 0 K, whether or not that survives to this temperature.", "The force constants were fitted to the forces in 108 randomly displaced supercells, with Born charges found by perturbation theory with PBEsol+U, on the crystal as relaxed in that, with a U of 2.8 eV on Cr.", "The forces are those of the antiferromagnetic state that was calculated, at 0 K. Heat that the spins carry is left out, and so is their scattering of phonons. That scattering would lower the lattice's part, above all where the spins are disordered. In our test at 300 K, MnF₂, MnO and MnTe, and NiO and Fe₂O₃ with a U, came out at 0.7 to 1.4 times their measured conductivities, but Cr₂O₃ at 3.4 times.", "The strongest bonds set the cubic forces' share, which says little of a loosely held atom.", "The carriers' medians are weighted by the heat that each mode carries, and that of the free path needn't be the product of the other two. These medians follow whichever modes still carry the heat, so more scattering can raise them.", "Branches are counted from the lowest at each wavevector.", "The phonons' mesh has 1,089 wavevectors, and a listed mode's share of the heat is that of all its equivalent wavevectors together. The modes nearest Γ also stand for the longer waves that the mesh misses, so their shares, and those of the lowest frequencies, depend on the mesh.", "Tunnelling between branches is in the conductivity, and is left out of the shares of the heat and of the medians.", "The grains' walls are taken to scatter every phonon. The values by axis within one grain have the bulk crystal's tunnelling.", "The heat capacity and the diffusivity too are the vibrations' alone.", "Wavevectors q are in the reciprocal axes of the conventional cell.", "The remaining notes are on the crystal's structure and ground state.", "In our tests on five chlorides and bromides, the gap in r²SCAN with a U was up to 1.5 eV too narrow. We have tested no fluoride, whose gap may be several eV too narrow.", "r²SCAN+U can choose the wrong magnetic order, or give one to a crystal that really has none."], "caution": "The crystal's structure or ground state is in some doubt; see the notes after the results.", "structure": {"cell": {"a": 4.916, "c": 13.296}, "sites": [["Cr", "6b", 0, 0, 0], ["F", "18e", 0.3685, 0, 0.25]], "relaxed_in": "r²SCAN+U (U = 1 eV on Cr)", "starting_structure": "a measured one from the Crystallography Open Database"}, "values": {"conductivity_W_per_m_K": 19, "conductivity_by_axis_W_per_m_K": {"a": 16, "b": 16, "c": 26}, "isotopically_pure_conductivity_W_per_m_K": 19, "conductivity_in_100_nm_grains_W_per_m_K": 13, "conductivity_by_axis_within_one_100_nm_grain_W_per_m_K": {"a": 11, "b": 11, "c": 17}, "frequency_below_which_heat_is_carried_in_100_nm_grains_cm-1": {"50%": 116, "90%": 357}, "percent_of_heat_by_the_lowest_three_branches_in_100_nm_grains": 67, "lattice_thermal_diffusivity_mm2_per_s": 6.8, "isochoric_heat_capacity_MJ_per_m3_K": 2.83, "heat_carriers": {"median_free_path_nm": 35, "median_speed_km_per_s": 3.7, "median_lifetime_ps": 8.1, "percent_of_heat_capacity_that_carries_half_the_heat": 2.7}, "frequency_below_which_heat_is_carried_cm-1": {"50%": 94, "90%": 309}, "percent_of_heat_by_frequency_cm-1": {"0 to 50": 22, "50 to 100": 33, "100 to 150": 22, "150 to 200": 5, "200 to 250": 6, "250 to 300": 2, "300 to 350": 3, "350 to 400": 3, "over 400": 4}, "percent_of_heat_by_branch": {"1": 34, "2": 28, "3": 15, "4": 1, "5": 2, "6": 2, "7 to 24": 18}, "modes_that_carry_the_most_heat": [{"branch": 2, "at": "q = (1/11, 0, 0)", "equivalent_wavevectors": 6, "frequency_cm-1": 26, "speed_km_per_s": 4.4, "lifetime_ps": 84, "percent_of_heat": 3.5}, {"branch": 1, "at": "q = (1/11, 0, 0)", "equivalent_wavevectors": 6, "frequency_cm-1": 25, "speed_km_per_s": 4.7, "lifetime_ps": 73, "percent_of_heat": 3.4}, {"branch": 2, "at": "q = (0, 1/11, 1/3)", "equivalent_wavevectors": 6, "frequency_cm-1": 36, "speed_km_per_s": 4.2, "lifetime_ps": 76, "percent_of_heat": 2.9}, {"branch": 3, "at": "q = (1/11, 0, 0)", "equivalent_wavevectors": 6, "frequency_cm-1": 39, "speed_km_per_s": 6.5, "lifetime_ps": 29, "percent_of_heat": 2.6}, {"branch": 2, "at": "q = (1/11, 1/11, 1/3)", "equivalent_wavevectors": 12, "frequency_cm-1": 52, "speed_km_per_s": 5.0, "lifetime_ps": 26, "percent_of_heat": 2.2}, {"branch": 1, "at": "q = (1/11, 1/11, 1/3)", "equivalent_wavevectors": 12, "frequency_cm-1": 43, "speed_km_per_s": 3.8, "lifetime_ps": 39, "percent_of_heat": 1.9}, {"branch": 1, "at": "q = (0, 1/11, 1/3)", "equivalent_wavevectors": 6, "frequency_cm-1": 32, "speed_km_per_s": 3.4, "lifetime_ps": 60, "percent_of_heat": 1.4}, {"branch": 1, "at": "q = (1/11, 0, 1/3)", "equivalent_wavevectors": 6, "frequency_cm-1": 29, "speed_km_per_s": 2.7, "lifetime_ps": 86, "percent_of_heat": 1.3}], "heat_capacity_weighted_anharmonic_linewidth_percent_of_frequency": 1.1, "cubic_forces_at_classical_thermal_displacements_percent_of_harmonic": 17, "four_phonon_percent_of_heat_carrying_phonons_scattering": 6, "tunnelling_percent_of_conductivity": 3}, "ground_state": {"method": "r²SCAN+U", "program": "dft", "energy_above_hull_meV_per_atom": 0, "magnetic_order": "antiferromagnetic"}, "notes_on_the_results": {"notes": ["The conductivity would be 7% higher without four-phonon scattering, and 2% lower in the relaxation-time approximation.", "Our own correction for the longest sound waves, which phono3py's mesh samples poorly, gives 8% of the conductivity.", "Tunnelling isn't calculated again for the mean values without four-phonon scattering, with one isotope of each element and in grains, but is held at 0.54 W/(m K).", "By the fitted force constants, the lowest optical mode at Γ is 160 cm⁻¹, with 100% of its kinetic energy on F; and the lowest mode of the waves that double the cell, at q = (0, 1/2, 1), is 103 cm⁻¹, with 54% of its kinetic energy on Cr and 46% on F.", "A separate calculation of its harmonic spectrum, by frozen waves, found no imaginary mode at its own wavevectors.", "The remaining notes are on the crystal's structure and ground state.", "In rougher runs, whose k-points may differ, another magnetic order has nearly the lowest one's energy, and a gap in r²SCAN+U that is about 0.5 eV narrower."]}, "run_times": {"this_property": ["Drawing of randomly displaced supercells: 1 s on 4 vCPUs (AMD EPYC).", "r²SCAN+U single point, 84 runs (spin-polarised): from 8 s (32 atoms, 12 k-points) to 22 s (40 atoms, 12 k-points) on 16 vCPUs (AMD EPYC), summing to 18 min.", "r²SCAN+U single point, 28 runs (spin-polarised): from 12 s to 45 s (both of those: 24 atoms, 9 k-points) on 4 vCPUs, summing to 8.4 min.", "PBEsol+U single point, 2 runs (8 atoms, spin-polarised): 6 s (100 k-points) and 13 s (432 k-points) on 4 vCPUs (AMD EPYC).", "PBEsol+U relaxation (8 atoms, 100 k-points, spin-polarised, 5 steps): 9 s on 4 vCPUs (AMD EPYC).", "PBEsol+U single point with band energies, 2 runs (8 atoms, 432 k-points, spin-polarised): 11 s (bands at 68 k-points) and 22 s (bands at 146 k-points) on 4 vCPUs (AMD EPYC).", "PBEsol+U DFPT permittivity and Born charges with their ground state (8 atoms, 100 k-points, spin-polarised): 37 s on 16 vCPUs (AMD EPYC).", "phono3py and FourPhonon, phonon Boltzmann transport with three-phonon scattering and randomly sampled four-phonon processes, after a fit of force constants to given forces (8 atoms, 1,089 three-phonon q-points): 2.5 min on 16 vCPUs (Intel Xeon).", "Together these used 6.3 vCPU-hours."]}}